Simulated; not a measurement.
{"series": "Exchange of hydroxide, oxide or water for C₂H₅NO₂, to give M(V) with 1 × glycinate, at a net charge of 0", "what_changes": "the element M", "about": "These values are gathered from the members' own records, and the series may have further members that aren't given here. A pair of members is compared in the methods that have both. The methods disagree on it if two put it in opposite orders, each by more than any stated margin, and it's otherwise too close to tell if one is within that margin. Signs are counted likewise. A percentage is null where the mean size is within the margin. Agreement between methods doesn't show that they're right.", "quantities": [{"quantity": "log₁₀ K of exchange, with 12 outer waters", "methods_and_checks": ["Single points in def2-TZVPD and SMD water, with any CCSD(T) in a local approximation (DLPNO) and near its basis limit, on B3LYP-D4's structures and vibrations of the lowest forms that a learned potential proposed, at 25 °C. Any CCSD(T) has ωB97M-V's outer waters. All methods share their arrangements, which scatter by about 6 kJ/mol a solute, so small differences between members may be chance. We found too few measured constants of this sort to check it. As a rough guide, this is the check of our binding constants. Against 553 binding constants that were measured, or follow from measured constants, ωB97M-V's values with 12 outer waters were 2.5 powers of ten off on average (50% of their mean size), with a mean error of +1.8.", {"for": ["V", "Nb", "Ta"], "about": "The local approximation can err more for a metal's oxo ions than for other species. On seven such reactions it was within 0.04 eV of canonical CCSD(T) for four, and off by 1.0, 2.2 and 2.3 powers of ten for the rest, the last being for HMnO₄'s pKa with no outer waters, which it puts at −2.0 against the canonical −4.3 (about 50% off)."}], "members": [{"member": "V", "note": "[VO(OH)₃] + C₂H₅NO₂ ⇌ [VO₂(C₂H₄NO₂)(H₂O)] + H₂O. Its record lists a doubt.", "ωB97M-V": 1.9, "PBE0-D3(BJ)": -0.7, "r²SCAN-D4": -1.5}, {"member": "Nb", "note": "[NbO(OH)₃(H₂O)₂] + C₂H₅NO₂ ⇌ [NbO(C₂H₄NO₂)(OH)₂(H₂O)] + 2 H₂O.", "ωB97M-V": 1.1, "PBE0-D3(BJ)": 2.3, "r²SCAN-D4": -0.4, "CCSD(T)": 1.5}, {"member": "Mo", "note": "[MoO(OH)₃(H₂O)] + C₂H₅NO₂ ⇌ [MoO(C₂H₄NO₂)(OH)₂(H₂O)] + H₂O.", "ωB97M-V": 1.7, "PBE0-D3(BJ)": 0.2, "r²SCAN-D4": -0.5}, {"member": "Ta", "note": "[TaO(OH)₃(H₂O)₂] + C₂H₅NO₂ ⇌ [TaO(C₂H₄NO₂)(OH)₂(H₂O)] + 2 H₂O.", "ωB97M-V": 3.0, "PBE0-D3(BJ)": 3.5, "r²SCAN-D4": 1.9, "CCSD(T)": 3.6}, {"member": "W", "note": "[WO(OH)₃(H₂O)₂] + C₂H₅NO₂ ⇌ [WO(C₂H₄NO₂)(OH)₂(H₂O)] + 2 H₂O.", "ωB97M-V": 1.7, "PBE0-D3(BJ)": 2.1, "r²SCAN-D4": 0.4}]}, {"quantity": "log₁₀ K of exchange, with no outer waters", "methods_and_checks": ["Single points in def2-TZVPD and SMD water, with any CCSD(T) in a local approximation (DLPNO) and near its basis limit, on B3LYP-D4's structures and vibrations of the lowest forms that a learned potential proposed, at 25 °C. Each species' form was chosen by ωB97M-V, allowing for outer waters, and so needn't be its lowest without them, or in another method. We found too few measured constants of this sort to check it. As a rough guide, this is the check of our binding constants. Against 553 binding constants that were measured, or follow from measured constants, ωB97M-V's values with no outer waters were 9.3 powers of ten off on average (185% of their mean size), with a mean error of +9.3.", {"for": ["V", "Nb", "Ta"], "about": "The local approximation can err more for a metal's oxo ions than for other species. On seven such reactions it was within 0.04 eV of canonical CCSD(T) for four, and off by 1.0, 2.2 and 2.3 powers of ten for the rest, the last being for HMnO₄'s pKa with no outer waters, which it puts at −2.0 against the canonical −4.3 (about 50% off)."}], "members": [{"member": "V", "note": "[VO(OH)₃] + C₂H₅NO₂ ⇌ [VO₂(C₂H₄NO₂)(H₂O)] + H₂O. Its record lists a doubt.", "ωB97M-V": 1.0, "PBE0-D3(BJ)": 0.0, "r²SCAN-D4": -0.8, "LC-ωPBE-D3(BJ)": 1.3}, {"member": "Nb", "note": "[NbO(OH)₃(H₂O)₂] + C₂H₅NO₂ ⇌ [NbO(C₂H₄NO₂)(OH)₂(H₂O)] + 2 H₂O.", "ωB97M-V": 7.3, "PBE0-D3(BJ)": 7.4, "r²SCAN-D4": 5.6, "LC-ωPBE-D3(BJ)": 8.0, "CCSD(T)": 7.7}, {"member": "Mo", "note": "[MoO(OH)₃(H₂O)] + C₂H₅NO₂ ⇌ [MoO(C₂H₄NO₂)(OH)₂(H₂O)] + H₂O.", "ωB97M-V": 3.4, "PBE0-D3(BJ)": 3.0, "r²SCAN-D4": 2.6, "LC-ωPBE-D3(BJ)": 3.8}, {"member": "Ta", "note": "[TaO(OH)₃(H₂O)₂] + C₂H₅NO₂ ⇌ [TaO(C₂H₄NO₂)(OH)₂(H₂O)] + 2 H₂O.", "ωB97M-V": 6.5, "PBE0-D3(BJ)": 6.7, "r²SCAN-D4": 5.0, "LC-ωPBE-D3(BJ)": 7.2, "CCSD(T)": 7.1}, {"member": "W", "note": "[WO(OH)₃(H₂O)₂] + C₂H₅NO₂ ⇌ [WO(C₂H₄NO₂)(OH)₂(H₂O)] + 2 H₂O.", "ωB97M-V": 5.9, "PBE0-D3(BJ)": 6.4, "r²SCAN-D4": 5.0, "LC-ωPBE-D3(BJ)": 6.8}]}, {"quantity": "the product's shortest bond from the centre to that ligand, in Å", "methods_and_checks": ["B3LYP-D4 in C-PCM water, with no outer waters. Each species' form was chosen by ωB97M-V, allowing for outer waters, and so needn't be its lowest without them, or in another method."], "members": [{"member": "V", "note": "In [VO₂(C₂H₄NO₂)(H₂O)].", "B3LYP-D4": 1.969}, {"member": "Nb", "note": "In [NbO(C₂H₄NO₂)(OH)₂(H₂O)].", "B3LYP-D4": 2.099}, {"member": "Mo", "note": "In [MoO(C₂H₄NO₂)(OH)₂(H₂O)].", "B3LYP-D4": 2.085}, {"member": "Ta", "note": "In [TaO(C₂H₄NO₂)(OH)₂(H₂O)].", "B3LYP-D4": 2.087}, {"member": "W", "note": "In [WO(C₂H₄NO₂)(OH)₂(H₂O)].", "B3LYP-D4": 2.082}]}]}